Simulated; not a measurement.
{"formula": "NaBa2Ni3O6", "space_group": "C2/m", "property": "effective masses", "method": {"name": "r²SCAN+U without spin–orbit coupling or phonons, as the bare bands' conductivity masses, averaged over each edge's carriers at 300 K", "program": "The DFT code and BoltzTraP2 26.3.1"}, "notes": ["A carrier's mass is the harmonic mean over directions.", "The distance to the next band is the least at one k-point, among the states within 0.1 eV of the edge.", "A density-of-states mass is that of one band with both spins which would hold as many carriers.", "The moments are held in their order, which a real crystal may have lost at 300 K. Another order, even of nearly the same energy, can halve or double a heavy mass.", "Values are capped at 50 mₑ. A heavier mass is only rough, and the interpolation's noise can make it far too light.", "These masses can depend strongly on the U, and with the same U two codes differed by a quarter in one of our tests. Real carriers in such a crystal may hop as small polarons, which are left out.", "Coordinates of k are in the reciprocal axes of the conventional cell.", "The remaining notes are on the crystal's structure and ground state.", "In our tests on oxides, the gap in r²SCAN with a U missed measured ones by 0.5 eV on average, and was about as often too wide as too narrow.", "r²SCAN+U can choose the wrong magnetic order, or give one to a crystal that really has none.", "With a U, an order of the d orbitals can distort a crystal far more than it really does."], "caution": "Some of these results are doubtful; see the notes after them.", "values": {"electron_mass_mₑ": 25, "electron_masses_by_direction_mₑ": {"along b": 22, "at 15° from a": 26, "at 15° from the normal to the ab plane": 26}, "electron_density_of_states_mass_mₑ": 11, "effective_density_of_conduction_states_at_300_K_per_cm3": 9.5e+20, "conduction_bottom_at": "near k = (0.17, 0, 0.17)", "distance_to_the_next_conduction_band_of_its_spin_eV": 0.0, "distance_to_the_conduction_bottom_of_the_other_spin_eV": 0.78, "hole_mass_mₑ": 12, "hole_masses_by_direction_mₑ": {"at 3° from the normal to the bc plane": 6.8, "at 3° from c": 11, "along b": "over 50"}, "hole_density_of_states_mass_mₑ": 9.1, "effective_density_of_valence_states_at_300_K_per_cm3": 6.9e+20, "valence_top_at": "near k = (0.68, 0, −0.29)", "distance_to_the_next_valence_band_of_its_spin_eV": 0.01, "distance_to_the_valence_top_of_the_other_spin_eV": 0.17}, "structure": {"cell": {"a": 8.275, "b": 11.229, "c": 8.228, "beta": 119.15}, "sites": [["Na", "4i", 0.1781, 0, 0.3458], ["Ba", "4g", 0, 0.2717, 0], ["Ba", "4h", 0, 0.2515, 0.5], ["Ni", "4i", 0.1926, 0, 0.9942], ["Ni", "4i", 0.2002, 0, 0.7126], ["Ni", "4i", 0.4959, 0, 0.2865], ["O", "8j", 0.0993, 0.1112, 0.8054], ["O", "8j", 0.1864, 0.388, 0.3666], ["O", "8j", 0.1969, 0.3899, 0.8179]], "relaxed_in": "r²SCAN+U (U = 2.4 eV on Ni)", "starting_structure": "a measured one from the Crystallography Open Database"}, "ground_state": {"method": "r²SCAN+U", "program": "dft", "energy_above_hull_meV_per_atom": 5, "magnetic_order": "ferromagnetic", "kind_of_order_is_decided_in_this_method": false}, "notes_on_the_results": {"notes": ["Holes, whose edge lies at a point near k = (0.68, 0, −0.29): 6.85 mₑ at 3° from the normal to the bc plane, 10.9 at 3° from c and 88 along b, with a harmonic mean of 12.0. Their density-of-states mass, that of one band with both spins which would hold as many carriers as all their valleys do, is 9.10 mₑ. At the edge's own wavevector, the next band of its spin lies 0.21 eV lower. Among the states within 0.1 eV of the edge, that vertical distance falls to about 0.01 eV. The other spin's edge lies about 0.17 eV lower.", "HSE06 puts the conduction bottom near k = (0, 0, 0.33), so the electrons' masses may differ from these.", "The gap of these bands, 0.75 eV, is well under HSE06's, 1.90, but HSE06 can overstate the gaps of such compounds, so either may be the nearer.", "The remaining notes are on the crystal's structure and ground state.", "The crystal's relaxation began in space group Fmmm with 24 atoms in the primitive cell, and didn't keep that symmetry.", "The magnetic order is undecided, since the lowest states are too close to rank with confidence.", "The gap depends on the order: in r²SCAN+U and on the same k-points, another state, with opposed spins and no net moment, has a gap that is 0.08 eV wider."], "on_the_method": {"known_error": "We have no test on magnets or on bands as narrow as its electrons' and holes', whose masses depend strongly on the functional and the U, and whose real carriers often hop as small polarons."}}, "run_times": {"this_property": ["r²SCAN+U single point with band energies, 6 runs (24 atoms, 160 k-points, spin-polarised): from 38 s (bands at 2 k-points) to 1.9 min (bands at 320 k-points) on 16 vCPUs (AMD EPYC), summing to 8.0 min.", "BoltzTraP2, band interpolation and Boltzmann transport (24 atoms, 16 bands, 436 irreducible k-points): 9 s on 4 vCPUs (AMD EPYC).", "Together these used 2.1 vCPU-hours."]}}